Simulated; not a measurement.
{"series": "the step X–H + H′₂ → X–H′ + HH′ (X is the site's own atom), at the dangling bonds in a stack of HfO₂ on Si(001)", "what_changes": "the site", "about": "These values are gathered from the members' own records, and the series may have further members that aren't given here. A pair of members is compared in the methods that have both. The methods disagree on it if two put it in opposite orders, each by more than any stated margin, and it's otherwise too close to tell if one is within that margin. Signs are counted likewise. A percentage is null where the mean size is within the margin. Agreement between methods doesn't show that they're right.", "quantities": [{"quantity": "the barrier from the start, in eV", "methods_and_checks": ["Plane-wave PAW DFT, with waves that fade out about a cutoff of 510 eV and end at 561, the one k-point (¼, ¼, ¼) and 0.01 eV of Gaussian smearing. A learned potential proposed each route, and r²SCAN and HSE06 each relaxed its ends and its elastic band, unless a member's note says otherwise. The other hybrids are single points on HSE06's path, and the other functionals on r²SCAN's. Each member has its own lowest route, so the partner atoms can differ, as well as what the series changes. A route has a start and an end. Each is this route's own local minimum, with the reactants or the products side by side, and their lowest form can lie well under it. Against 10 measured activation energies of H₂'s reaction with dangling bonds and of the H's loss, with zero-point terms, HSE06 was 0.35 eV off on average (16% of their size). That missed our marks, but beat predicting no change between like cases. The others' mean misses were: HISS 0.36 eV (17%), r²SCAN 0.39 eV (18%). At the Si and Ge of a channel, its barriers counted from H₂ in the gas were on average 0.33 eV too low (21%), and its energies to free an H atom 0.48 eV too high (18%). Some of the measured barriers count from H₂ dissolved in the oxide, which could move that first error by 0.1 eV (6%) either way. Those are all in Si, SiGe, SiC or SiO₂, and no other material's, passivant's or step's energy was checked."], "members": [{"member": "a dangling bond on Si, backed by three Si, at H111, 0.6 Å into the Si from interface 1, the upper (001) face of Si under HfO₂", "note": "In HSE06 and r²SCAN the program warned that an end may lie above its minimum, which would make the barrier from it too low. In HSE06 the path passes a well of at least 0.92 eV, so it is more than one step, and only one of its tops was climbed. In r²SCAN the path passes a well of at least 0.59 eV, so it is more than one step, and only one of its tops was climbed.", "HSE06": 2.26, "HISS": 2.45, "r²SCAN": 2.19, "r²SCAN+rVV10": 2.17, "RPBE": 2.05}, {"member": "a dangling bond on Si, backed by three Si, at H124, 0.7 Å into the Si from interface 2, the lower (001) face of Si under HfO₂", "HSE06": 1.74, "HISS": 1.81, "r²SCAN": 1.8, "r²SCAN+rVV10": 1.81, "RPBE": 1.78}, {"member": "a dangling bond on Si, backed by two Si and one O, at H113, 0.4 Å into the Si from interface 1, the upper (001) face of Si under HfO₂", "note": "In r²SCAN another route's end, with the products placed otherwise, lies 0.16 eV under this one's, so the barrier from there is that much higher.", "HSE06": 2.06, "HISS": 2.24, "r²SCAN": 2.05, "r²SCAN+rVV10": 2.05, "RPBE": 1.96}, {"member": "a dangling bond on Si, backed by two Si and one O, at H122, 0.6 Å into the Si from interface 2, the lower (001) face of Si under HfO₂", "note": "In r²SCAN another route's start, with the reactants placed otherwise, lies 0.24 eV under this one's, so the barrier from there is that much higher. In r²SCAN another route's end, with the products placed otherwise, lies 0.56 eV under this one's, so the barrier from there is that much higher. The two paths differ in whether O123–Hf211 changes, so some of the functionals' spread may come from that.", "HSE06": 1.69, "HISS": 1.84, "r²SCAN": 1.66, "r²SCAN+rVV10": 1.65, "RPBE": 1.62}], "agreement": {"margin": 0.05, "all methods": {"on_each_member's_sign": {"agree": 4, "disagree": 0}, "on_each_pair's_order": {"agree": 5, "disagree": 0, "too_close_to_tell": 1}}, "HISS against HSE06": {"on_each_member's_sign": {"agree": 4, "disagree": 0}, "on_each_pair's_order": {"agree": 5, "disagree": 0, "too_close_to_tell": 1}, "mean_difference": 0.148, "mean_absolute_difference_as_percent_of_the_mean_size": 7.6, "mean_absolute_difference_in_changes_between_members_as_percent_of_their_mean_size": 19.2}, "r²SCAN against HSE06": {"on_each_member's_sign": {"agree": 4, "disagree": 0}, "on_each_pair's_order": {"agree": 5, "disagree": 0, "too_close_to_tell": 1}, "mean_difference": -0.0125, "mean_absolute_difference_as_percent_of_the_mean_size": 2.2, "mean_absolute_difference_in_changes_between_members_as_percent_of_their_mean_size": 20.2}, "r²SCAN+rVV10 against HSE06": {"on_each_member's_sign": {"agree": 4, "disagree": 0}, "on_each_pair's_order": {"agree": 5, "disagree": 0, "too_close_to_tell": 1}, "mean_difference": -0.0175, "mean_absolute_difference_as_percent_of_the_mean_size": 2.7, "mean_absolute_difference_in_changes_between_members_as_percent_of_their_mean_size": 25.1}, "RPBE against HSE06": {"on_each_member's_sign": {"agree": 4, "disagree": 0}, "on_each_pair's_order": {"agree": 5, "disagree": 0, "too_close_to_tell": 1}, "mean_difference": -0.085, "mean_absolute_difference_as_percent_of_the_mean_size": 5.4, "mean_absolute_difference_in_changes_between_members_as_percent_of_their_mean_size": 38.4}}}, {"quantity": "the reverse barrier, in eV", "methods_and_checks": ["Plane-wave PAW DFT, with waves that fade out about a cutoff of 510 eV and end at 561, the one k-point (¼, ¼, ¼) and 0.01 eV of Gaussian smearing. A learned potential proposed each route, and r²SCAN and HSE06 each relaxed its ends and its elastic band, unless a member's note says otherwise. The other hybrids are single points on HSE06's path, and the other functionals on r²SCAN's. Each member has its own lowest route, so the partner atoms can differ, as well as what the series changes. A route has a start and an end. Each is this route's own local minimum, with the reactants or the products side by side, and their lowest form can lie well under it. Against 10 measured activation energies of H₂'s reaction with dangling bonds and of the H's loss, with zero-point terms, HSE06 was 0.35 eV off on average (16% of their size). That missed our marks, but beat predicting no change between like cases. The others' mean misses were: HISS 0.36 eV (17%), r²SCAN 0.39 eV (18%). At the Si and Ge of a channel, its barriers counted from H₂ in the gas were on average 0.33 eV too low (21%), and its energies to free an H atom 0.48 eV too high (18%). Some of the measured barriers count from H₂ dissolved in the oxide, which could move that first error by 0.1 eV (6%) either way. Those are all in Si, SiGe, SiC or SiO₂, and no other material's, passivant's or step's energy was checked."], "members": [{"member": "a dangling bond on Si, backed by three Si, at H111, 0.6 Å into the Si from interface 1, the upper (001) face of Si under HfO₂", "note": "In HSE06 and r²SCAN the program warned that an end may lie above its minimum, which would make the barrier from it too low. In HSE06 the path passes a well of at least 0.92 eV, so it is more than one step, and only one of its tops was climbed. In r²SCAN the path passes a well of at least 0.59 eV, so it is more than one step, and only one of its tops was climbed.", "HSE06": 2.17, "HISS": 2.35, "r²SCAN": 2.08, "r²SCAN+rVV10": 2.06, "RPBE": 2.01}, {"member": "a dangling bond on Si, backed by three Si, at H124, 0.7 Å into the Si from interface 2, the lower (001) face of Si under HfO₂", "HSE06": 1.42, "HISS": 1.48, "r²SCAN": 1.45, "r²SCAN+rVV10": 1.46, "RPBE": 1.36}, {"member": "a dangling bond on Si, backed by two Si and one O, at H113, 0.4 Å into the Si from interface 1, the upper (001) face of Si under HfO₂", "note": "In r²SCAN another route's end, with the products placed otherwise, lies 0.16 eV under this one's, so the barrier from there is that much higher.", "HSE06": 1.93, "HISS": 2.09, "r²SCAN": 1.89, "r²SCAN+rVV10": 1.89, "RPBE": 1.85}, {"member": "a dangling bond on Si, backed by two Si and one O, at H122, 0.6 Å into the Si from interface 2, the lower (001) face of Si under HfO₂", "note": "In r²SCAN another route's start, with the reactants placed otherwise, lies 0.24 eV under this one's, so the barrier from there is that much higher. In r²SCAN another route's end, with the products placed otherwise, lies 0.56 eV under this one's, so the barrier from there is that much higher. The two paths differ in whether O123–Hf211 changes, so some of the functionals' spread may come from that.", "HSE06": 1.39, "HISS": 1.59, "r²SCAN": 1.34, "r²SCAN+rVV10": 1.32, "RPBE": 1.17}], "agreement": {"margin": 0.05, "all methods": {"on_each_member's_sign": {"agree": 4, "disagree": 0}, "on_each_pair's_order": {"agree": 5, "disagree": 1}}, "HISS against HSE06": {"on_each_member's_sign": {"agree": 4, "disagree": 0}, "on_each_pair's_order": {"agree": 5, "disagree": 0, "too_close_to_tell": 1}, "mean_difference": 0.15, "mean_absolute_difference_as_percent_of_the_mean_size": 8.7, "mean_absolute_difference_in_changes_between_members_as_percent_of_their_mean_size": 15.4}, "r²SCAN against HSE06": {"on_each_member's_sign": {"agree": 4, "disagree": 0}, "on_each_pair's_order": {"agree": 5, "disagree": 0, "too_close_to_tell": 1}, "mean_difference": -0.0375, "mean_absolute_difference_as_percent_of_the_mean_size": 3.0, "mean_absolute_difference_in_changes_between_members_as_percent_of_their_mean_size": 13.0}, "r²SCAN+rVV10 against HSE06": {"on_each_member's_sign": {"agree": 4, "disagree": 0}, "on_each_pair's_order": {"agree": 5, "disagree": 0, "too_close_to_tell": 1}, "mean_difference": -0.045, "mean_absolute_difference_as_percent_of_the_mean_size": 3.8, "mean_absolute_difference_in_changes_between_members_as_percent_of_their_mean_size": 16.8}, "RPBE against HSE06": {"on_each_member's_sign": {"agree": 4, "disagree": 0}, "on_each_pair's_order": {"agree": 5, "disagree": 0, "too_close_to_tell": 1}, "mean_difference": -0.13, "mean_absolute_difference_as_percent_of_the_mean_size": 7.5, "mean_absolute_difference_in_changes_between_members_as_percent_of_their_mean_size": 19.6}}}, {"quantity": "the reaction energy, in eV", "methods_and_checks": ["Plane-wave PAW DFT, with waves that fade out about a cutoff of 510 eV and end at 561, the one k-point (¼, ¼, ¼) and 0.01 eV of Gaussian smearing. A learned potential proposed each route, and r²SCAN and HSE06 each relaxed its ends and its elastic band, unless a member's note says otherwise. The other hybrids are single points on HSE06's path, and the other functionals on r²SCAN's. Each member has its own lowest route, so the partner atoms can differ, as well as what the series changes. A route has a start and an end. Each is this route's own local minimum, with the reactants or the products side by side, and their lowest form can lie well under it. Against 10 measured activation energies of H₂'s reaction with dangling bonds and of the H's loss, with zero-point terms, HSE06 was 0.35 eV off on average (16% of their size). That missed our marks, but beat predicting no change between like cases. The others' mean misses were: HISS 0.36 eV (17%), r²SCAN 0.39 eV (18%). At the Si and Ge of a channel, its barriers counted from H₂ in the gas were on average 0.33 eV too low (21%), and its energies to free an H atom 0.48 eV too high (18%). Some of the measured barriers count from H₂ dissolved in the oxide, which could move that first error by 0.1 eV (6%) either way. Those are all in Si, SiGe, SiC or SiO₂, and no other material's, passivant's or step's energy was checked."], "members": [{"member": "a dangling bond on Si, backed by three Si, at H111, 0.6 Å into the Si from interface 1, the upper (001) face of Si under HfO₂", "note": "In HSE06 and r²SCAN the program warned that an end may lie above its minimum, which would make the barrier from it too low. In HSE06 the path passes a well of at least 0.92 eV, so it is more than one step, and only one of its tops was climbed. In r²SCAN the path passes a well of at least 0.59 eV, so it is more than one step, and only one of its tops was climbed.", "HSE06": 0.09, "HISS": 0.11, "r²SCAN": 0.1, "r²SCAN+rVV10": 0.11, "RPBE": 0.04}, {"member": "a dangling bond on Si, backed by three Si, at H124, 0.7 Å into the Si from interface 2, the lower (001) face of Si under HfO₂", "HSE06": 0.32, "HISS": 0.33, "r²SCAN": 0.35, "r²SCAN+rVV10": 0.36, "RPBE": 0.42}, {"member": "a dangling bond on Si, backed by two Si and one O, at H113, 0.4 Å into the Si from interface 1, the upper (001) face of Si under HfO₂", "note": "In r²SCAN another route's end, with the products placed otherwise, lies 0.16 eV under this one's, so the barrier from there is that much higher.", "HSE06": 0.13, "HISS": 0.15, "r²SCAN": 0.16, "r²SCAN+rVV10": 0.16, "RPBE": 0.1}, {"member": "a dangling bond on Si, backed by two Si and one O, at H122, 0.6 Å into the Si from interface 2, the lower (001) face of Si under HfO₂", "note": "In r²SCAN another route's start, with the reactants placed otherwise, lies 0.24 eV under this one's, so the barrier from there is that much higher. In r²SCAN another route's end, with the products placed otherwise, lies 0.56 eV under this one's, so the barrier from there is that much higher. The two paths differ in whether O123–Hf211 changes, so some of the functionals' spread may come from that.", "HSE06": 0.3, "HISS": 0.25, "r²SCAN": 0.32, "r²SCAN+rVV10": 0.33, "RPBE": 0.45}], "agreement": {"margin": 0.05, "all methods": {"on_each_member's_sign": {"agree": 3, "disagree": 0, "too_close_to_tell": 1}, "on_each_pair's_order": {"agree": 4, "disagree": 0, "too_close_to_tell": 2}}, "HISS against HSE06": {"on_each_member's_sign": {"agree": 4, "disagree": 0}, "on_each_pair's_order": {"agree": 4, "disagree": 0, "too_close_to_tell": 2}, "mean_difference": 0.0, "mean_absolute_difference_as_percent_of_the_mean_size": 11.9, "mean_absolute_difference_in_changes_between_members_as_percent_of_their_mean_size": 25.6}, "r²SCAN against HSE06": {"on_each_member's_sign": {"agree": 4, "disagree": 0}, "on_each_pair's_order": {"agree": 4, "disagree": 0, "too_close_to_tell": 2}, "mean_difference": 0.0225, "mean_absolute_difference_as_percent_of_the_mean_size": 10.7, "mean_absolute_difference_in_changes_between_members_as_percent_of_their_mean_size": 8.1}, "r²SCAN+rVV10 against HSE06": {"on_each_member's_sign": {"agree": 4, "disagree": 0}, "on_each_pair's_order": {"agree": 4, "disagree": 0, "too_close_to_tell": 2}, "mean_difference": 0.03, "mean_absolute_difference_as_percent_of_the_mean_size": 14.3, "mean_absolute_difference_in_changes_between_members_as_percent_of_their_mean_size": 7.0}, "RPBE against HSE06": {"on_each_member's_sign": {"agree": 3, "disagree": 0, "too_close_to_tell": 1}, "on_each_pair's_order": {"agree": 4, "disagree": 0, "too_close_to_tell": 2}, "mean_difference": 0.0425, "mean_absolute_difference_as_percent_of_the_mean_size": 39.3, "mean_absolute_difference_in_changes_between_members_as_percent_of_their_mean_size": 84.9}}}, {"quantity": "the top's height over the separated reactants, with the site neutral, any molecule in the gas and any carrier at the band edge of Si, in eV", "methods_and_checks": ["Plane-wave PAW DFT, with waves that fade out about a cutoff of 510 eV and end at 561, the one k-point (¼, ¼, ¼) and 0.01 eV of Gaussian smearing. A learned potential proposed each route, and r²SCAN and HSE06 each relaxed its ends and its elastic band, unless a member's note says otherwise. The other hybrids are single points on HSE06's path, and the other functionals on r²SCAN's. Each member has its own lowest route, so the partner atoms can differ, as well as what the series changes. A route has a start and an end. Each is this route's own local minimum, with the reactants or the products side by side, and their lowest form can lie well under it. Against 10 measured activation energies of H₂'s reaction with dangling bonds and of the H's loss, with zero-point terms, HSE06 was 0.35 eV off on average (16% of their size). That missed our marks, but beat predicting no change between like cases. The others' mean misses were: HISS 0.36 eV (17%), r²SCAN 0.39 eV (18%). At the Si and Ge of a channel, its barriers counted from H₂ in the gas were on average 0.33 eV too low (21%), and its energies to free an H atom 0.48 eV too high (18%). Some of the measured barriers count from H₂ dissolved in the oxide, which could move that first error by 0.1 eV (6%) either way. Those are all in Si, SiGe, SiC or SiO₂, and no other material's, passivant's or step's energy was checked."], "members": [{"member": "a dangling bond on Si, backed by three Si, at H111, 0.6 Å into the Si from interface 1, the upper (001) face of Si under HfO₂", "note": "In HSE06 and r²SCAN the program warned that an end may lie above its minimum, which would make the barrier from it too low. In HSE06 the path passes a well of at least 0.92 eV, so it is more than one step, and only one of its tops was climbed. In r²SCAN the path passes a well of at least 0.59 eV, so it is more than one step, and only one of its tops was climbed.", "HSE06": 2.63, "HISS": 2.77, "r²SCAN": 2.49, "r²SCAN+rVV10": 2.36, "RPBE": 2.75}, {"member": "a dangling bond on Si, backed by three Si, at H124, 0.7 Å into the Si from interface 2, the lower (001) face of Si under HfO₂", "HSE06": 1.87, "HISS": 1.89, "r²SCAN": 1.85, "r²SCAN+rVV10": 1.74, "RPBE": 2.16}, {"member": "a dangling bond on Si, backed by two Si and one O, at H113, 0.4 Å into the Si from interface 1, the upper (001) face of Si under HfO₂", "note": "In r²SCAN another route's end, with the products placed otherwise, lies 0.16 eV under this one's, so the barrier from there is that much higher.", "HSE06": 2.33, "HISS": 2.46, "r²SCAN": 2.26, "r²SCAN+rVV10": 2.15, "RPBE": 2.5}, {"member": "a dangling bond on Si, backed by two Si and one O, at H122, 0.6 Å into the Si from interface 2, the lower (001) face of Si under HfO₂", "note": "In r²SCAN another route's start, with the reactants placed otherwise, lies 0.24 eV under this one's, so the barrier from there is that much higher. In r²SCAN another route's end, with the products placed otherwise, lies 0.56 eV under this one's, so the barrier from there is that much higher. The two paths differ in whether O123–Hf211 changes, so some of the functionals' spread may come from that.", "HSE06": 2.2, "HISS": 2.33, "r²SCAN": 2.15, "r²SCAN+rVV10": 2.05, "RPBE": 2.4}], "agreement": {"margin": 0.05, "all methods": {"on_each_member's_sign": {"agree": 4, "disagree": 0}, "on_each_pair's_order": {"agree": 6, "disagree": 0}}, "HISS against HSE06": {"on_each_member's_sign": {"agree": 4, "disagree": 0}, "on_each_pair's_order": {"agree": 6, "disagree": 0}, "mean_difference": 0.105, "mean_absolute_difference_as_percent_of_the_mean_size": 4.7, "mean_absolute_difference_in_changes_between_members_as_percent_of_their_mean_size": 14.9}, "r²SCAN against HSE06": {"on_each_member's_sign": {"agree": 4, "disagree": 0}, "on_each_pair's_order": {"agree": 6, "disagree": 0}, "mean_difference": -0.07, "mean_absolute_difference_as_percent_of_the_mean_size": 3.1, "mean_absolute_difference_in_changes_between_members_as_percent_of_their_mean_size": 15.8}, "r²SCAN+rVV10 against HSE06": {"on_each_member's_sign": {"agree": 4, "disagree": 0}, "on_each_pair's_order": {"agree": 6, "disagree": 0}, "mean_difference": -0.183, "mean_absolute_difference_as_percent_of_the_mean_size": 8.1, "mean_absolute_difference_in_changes_between_members_as_percent_of_their_mean_size": 18.7}, "RPBE against HSE06": {"on_each_member's_sign": {"agree": 4, "disagree": 0}, "on_each_pair's_order": {"agree": 6, "disagree": 0}, "mean_difference": 0.195, "mean_absolute_difference_as_percent_of_the_mean_size": 8.6, "mean_absolute_difference_in_changes_between_members_as_percent_of_their_mean_size": 22.4}}}]}